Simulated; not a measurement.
{"formula": "PbFeCl5", "space_group": "C2/c", "property": "relaxed structure and formation energy", "method": {"name": "r²SCAN+U+rVV10 (U = 2.5 eV on Fe)", "program": "dft", "known_error": "On oxides and halides with a U in our tests, it missed measured formation enthalpies by 0.03 eV per atom and volumes by 2% on average. Its competing phases and elements may have used any of our builds. Put on one zero, their energies agreed within 0.13 meV per atom in nine of ten, but about one magnetic run in fifty ended in another state."}, "notes": ["A learned potential took the relaxation's first steps, and DFT finished it. No distortion of lower symmetry was looked for, except any that an order of spins or orbitals brings, so the crystal may be unstable against one.", "The values with spin–orbit coupling rest on a further run, with no atom moved and the spins started along c. All the others leave it out. In our tests on four compounds of Pb, formation energies lay 0.12 eV per atom below measured enthalpies on average without the coupling, and 0.03 below with it.", "The hull is built from a list of measured and predicted phases of these elements, in the same method. Most of those were relaxed by a learned potential and then loosely by DFT, which in a few left the potential's cell as it was.", "The energies of the metals with a U, and of O₂, F₂ and Cl₂, each have a shift that is fitted to measured formation enthalpies.", "A label such as Cl1 counts that element's sites, in the structure's order.", "The formation energy is relative to fcc Pb, Fe's fitted energy and Cl₂'s fitted energy.", "Our list of phases has no other structure of this formula, so none was compared.", "In our tests on five chlorides and bromides, the gap in r²SCAN with a U was up to 1.5 eV too narrow.", "r²SCAN+U+rVV10 can choose the wrong magnetic order, or give one to a crystal that really has none."], "structure": {"cell": {"a": 10.46, "b": 9.281, "c": 10.541, "beta": 119.45}, "sites": [["Pb", "4a", 0, 0, 0], ["Fe", "4e", 0, 0.4323, 0.25], ["Cl", "4e", 0, 0.9125, 0.25], ["Cl", "8f", 0.0395, 0.3038, 0.4432], ["Cl", "8f", 0.1912, 0.4241, 0.8188]], "relaxed_in": "r²SCAN+U+rVV10 (U = 2.5 eV on Fe)", "before_relaxation": {"source": "a calculated one from the Alexandria database", "space_group": "C2/c", "cell": {"a": 10.83, "b": 9.939, "c": 10.606, "beta": 120.31}, "sites": [["Pb", "4a", 0, 0, 0], ["Fe", "4e", 0, 0.4104, 0.25], ["Cl", "4e", 0, 0.9098, 0.25], ["Cl", "8f", 0.0343, 0.2875, 0.4391], ["Cl", "8f", 0.1859, 0.4548, 0.82]]}}, "values": {"formation_energy_eV_per_atom": -1.086, "energy_above_hull_meV_per_atom": 111, "band_gap_eV": 1.34, "gap_is_direct": false, "least_direct_gap_eV": 1.36, "density_g_per_cm3": 3.28, "volume_Å3_per_atom": 31.82, "magnetic_order": "antiferromagnetic", "kind_of_order_is_decided_in_this_method": true, "net_moment_μB_per_formula_unit": 0.0, "formation_energy_with_spin_orbit_eV_per_atom": -1.041, "band_gap_with_spin_orbit_eV": 1.3, "dimensions_of_bonding": 3, "is_polar": false, "nearest_neighbours_Å": {"Fe–Cl": 2.21, "Pb–Cl": 2.76}, "neighbours": {"Pb": "6 Cl (2 at 2.76, 2 at 2.92 and 2 at 2.95 Å) [PbCl₆ octahedron, angles 82 to 98°]", "Fe": "4 Cl (2 at 2.21 and 2 at 2.22 Å) [FeCl₄ tetrahedron, angles 106 to 115°]", "Cl1": "2 Pb at 2.76 Å (146° apart)", "Cl2": "1 Fe at 2.22 Å and 1 Pb at 2.95 Å (Fe–Cl–Pb 136°)", "Cl3": "1 Fe at 2.21 Å and 1 Pb at 2.92 Å (Fe–Cl–Pb 127°)"}, "lowest_mixture_of_other_formulas": [{"formula": "FeCl3", "space_group": "R-3", "share_of_atoms": 0.571, "formation_energy_eV_per_atom": -1.054, "structure_is_from": "the Materials Project"}, {"formula": "PbCl2", "space_group": "Pnma", "share_of_atoms": 0.429, "formation_energy_eV_per_atom": -1.389, "structure_is_from": "the Materials Project"}], "energy_above_that_mixture_meV_per_atom": 111}, "notes_on_the_results": {"notes": ["Through its 6 Cl, Pb shares corners with 2 Pb (Pb–Cl–Pb 146°) and 4 Fe. Through its 4 Cl, Fe shares corners with 4 Pb.", "Occupations of the d shells' natural orbitals, out of 1 for each spin, with U = 2.5 eV on Fe: Fe, majority 1.00 × 3, 0.99 × 2 and minority 0.25, 0.24, 0.23, 0.13 × 2.", "The band gap is indirect, from a point near k = (0, 0.46, 0) to the zone-boundary point k = (0, 0, 0.5). The least direct gap lies at a point near k = (0, 0.37, 0). Here k is in the reciprocal axes of the conventional cell."]}, "run_times": {"relaxation_and_ground_state": ["The learned potential PET-OMat, first guess at the structure, which DFT may not use (14 atoms): 9 s on 4 vCPUs (AMD EPYC).", "r²SCAN+U+rVV10 single point, 16 runs (spin-polarised): from 4 s (14 atoms, 40 k-points, light settings) to 29 s (28 atoms, 24 k-points, light settings) on 16 vCPUs, summing to 3.8 min.", "r²SCAN+U+rVV10 single point (14 atoms, 30 k-points, light settings): 7 s on 4 vCPUs (AMD EPYC).", "r²SCAN+U+rVV10 relaxation, 4 runs (14 atoms, spin-polarised): from 13 s (30 k-points, 2 steps) to 43 s (98 k-points, 4 steps) on 16 vCPUs, summing to 1.7 min.", "r²SCAN+U+rVV10 single point with band energies, 3 runs (14 atoms, spin-polarised): from 16 s (18 k-points, bands at 12 k-points) to 52 s (98 k-points, bands at 43 k-points) on 16 vCPUs (Intel Xeon), summing to 1.8 min.", "r²SCAN+U+rVV10+SOC single point with band energies (14 atoms, 18 k-points, bands at 12 k-points): 32 s on 16 vCPUs (Intel Xeon).", "Together these used 2.1 vCPU-hours."]}}